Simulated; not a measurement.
{"formula": "BaNdSn2S6", "space_group": "Pmc2_1", "property": "surface energy and band edges", "of": {"face": "(1 3 1)", "terminations": ["BaS7 (out of BaS8), with 2 S at 0.43 Å beneath it as cut", "Nd, with S (out of BaS8) at 0.36 Å and S at 1.08 Å beneath it as cut"]}, "method": {"name": "r²SCAN on a slab", "program": "our DFT code"}, "notes": ["The cut isn't flat, but goes round some atoms.", "The cut breaks 5.8 Ba–S (3.15 to 3.70 Å), 4.4 Nd–S (2.88 to 3.14 Å) and 4.1 Sn–S (2.49 to 2.95 Å) bonds per nm², besides 0.3 Nd–S (3.66 Å) contacts, for the two new faces together.", "The slab's two sides differ, so its energy and stress are their means, and any pair of numbers is in the order of the terminations.", "The slab is bare and stoichiometric. A learned potential (PET-OMat) chose its cut.", "The values leave out spin–orbit coupling.", "The remaining notes are on the crystal's structure and ground state.", "Nd is calculated as trivalent, with its 4f electrons held in the core, so their moment and levels are left out. Its PAW file is pslibrary's, regenerated with an added f projector that was set by agreement with VASP.", "The ground state's values with spin–orbit coupling are our DFT code's without it, plus the changes that VASP finds in r²SCAN, since our DFT code can't add it with our PAW files that hold 4f electrons in the core."], "caution": "Some of these results are doubtful; see the notes after them.", "structure": {"cell": {"a": 4.021, "b": 20.205, "c": 12.032}, "sites": [["Ba", "2a", 0, 0.0792, 0], ["Ba", "2a", 0, 0.3644, 0.4365], ["Nd", "2a", 0, 0.1216, 0.365], ["Nd", "2a", 0, 0.4197, 0.059], ["Sn", "2a", 0, 0.2517, 0.776], ["Sn", "2b", 0.5, 0.0901, 0.6748], ["Sn", "2b", 0.5, 0.2496, 0.1852], ["Sn", "2b", 0.5, 0.4238, 0.7349], ["S", "2a", 0, 0.0149, 0.7397], ["S", "2a", 0, 0.1653, 0.6028], ["S", "2a", 0, 0.2582, 0.0645], ["S", "2a", 0, 0.4924, 0.78], ["S", "2b", 0.5, 0.043, 0.4779], ["S", "2b", 0.5, 0.1228, 0.1875], ["S", "2b", 0.5, 0.1593, 0.8472], ["S", "2b", 0.5, 0.2317, 0.3867], ["S", "2b", 0.5, 0.3181, 0.6357], ["S", "2b", 0.5, 0.3639, 0.9157], ["S", "2b", 0.5, 0.3726, 0.2206], ["S", "2b", 0.5, 0.4761, 0.539]], "relaxed_in": "r²SCAN", "starting_structure": "a measured one from the Crystallography Open Database", "slab": {"atoms": 240, "thickness_A": 19.9, "surface_cell": {"a": 12.69, "b": 23.53, "gamma": 80.7}}}, "values": {"mean_surface_energy_J_per_m2": null, "ionisation_energy_eV": null, "electron_affinity_eV": null}, "ground_state": {"method": "r²SCAN", "program": "our DFT code", "energy_above_hull_meV_per_atom": 0, "magnetic_order_without_4f_moments": "none"}, "notes_on_the_results": {"notes": ["As cut, the slab has an electric field inside, from a polar cut or from charge that passes between its sides, and it wasn't relaxed. Another termination of this face needn't have one. Such a field tilts a slab's levels, and makes its energy depend on its thickness. So its figures are unreliable, and none is given as a value.", "The remaining notes are on the crystal's structure and ground state.", "At its size, the gap in r²SCAN is typically 20 to 40% too narrow, by our tests, and can be under half the real one."], "on_the_method": {"known_error": "None applies, since it gives no value."}}, "run_times": {"this_property": ["The learned potential PET-OMat, first guess at the structure, which DFT may not use (40 atoms): 9 s on 4 vCPUs (AMD EPYC).", "The learned potential PET-OMat, screening and relaxations of candidate slabs, 6 runs: from 7 s (at most 128 atoms) to 10 min (at most 128 atoms, 12 faces) on 16 vCPUs (AMD EPYC), summing to 20 min.", "Our DFT code, r²SCAN relaxation in a fixed cell, 5 runs (cell with vacuum): from 27 s (40 atoms, 12 k-points, 6 steps) to 16 min (160 atoms, 9 k-points, 7 steps) on 16 vCPUs, summing to 32 min.", "Our DFT code, r²SCAN single point, 26 runs: from 36 s (40 atoms, 42 k-points) to 25 min (120 atoms, 28 k-points, cell with vacuum) on 16 vCPUs (Intel Xeon), summing to 2.7 h.", "Our DFT code, r²SCAN single point (40 atoms, 8 k-points, cell with vacuum): 77 s on 4 vCPUs (Intel Xeon).", "Our DFT code, r²SCAN single point, 4 runs (cell with vacuum): from 13 min (160 atoms, 28 k-points) to 32 min (240 atoms, 15 k-points) on 32 vCPUs (Intel Xeon), summing to 90 min.", "Our DFT code, r²SCAN single point with band energies, 2 runs: 32 s (40 atoms, 24 k-points, bands at 1 k-point) and 5.2 min (80 atoms, 21 k-points, bands at 21 k-points, cell with vacuum) on 16 vCPUs (Intel Xeon).", "Our DFT code, HSE06 single point, 2 runs: 3.7 min (40 atoms, 6 k-points) and 3.2 h (80 atoms, 5 k-points, cell with vacuum) on 32 vCPUs (Intel Xeon).", "Our DFT code, HSE06 single point (40 atoms, 8 k-points, cell with vacuum): 31 min on 16 vCPUs (Intel Xeon).", "Together these used 220 vCPU-hours.", "These runs were for 8 cuts of its faces together."]}}